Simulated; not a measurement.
{"formula": "SrIrSi", "space_group": "P4/nmm", "property": "one free layer's structure and bands, and the energy to peel it off the crystal", "method": {"name": "r²SCAN+rVV10", "program": "dft", "known_error": "In our tests its exfoliation energies lay within the wide scatter of measurements for three crystals and 35% under the one measurement for a fourth, and of gapless layers only graphene has been compared, whose work function it put 0.3 eV too low."}, "notes": ["The layer's values leave out spin–orbit coupling.", "The layer was relaxed with about 14 Å of vacuum between its images, keeping its symmetry, and wasn't tested for distortions or unstable vibrations. Its cell is converged to about 0.3% by its stress, with any steps made between relaxations in fixed cells.", "The space group and the ground state are the bulk crystal's, as are the sizes of the errors in the later notes, though their warnings about the method hold for the layer too."], "caution": "Some of these results are doubtful; see the notes after them.", "values": {"exfoliation_energy_meV_per_Å2": 54.1, "exfoliation_energy_meV_per_atom": 151, "layer_band_gap_eV": 0.0, "layer_states_at_fermi_level_per_eV_per_atom": 0.84, "layer_work_function_eV": 2.69, "layer_magnetic_order": "none", "layer_thickness_between_outermost_nuclei_Å": 5.24, "layer_strain_when_freed_percent": -0.2, "layer_spacing_in_the_crystal_Å": 8.64, "shortest_contact_between_layers_Å": 4.4}, "structure": {"free_layer": {"layer_group_in_its_standard_setting": "p4/nmm", "cell": {"a": 4.079, "b": 4.079, "gamma": 90.0}, "columns": ["element", "x", "y", "height_Å"], "atoms": [["Sr", 0.5, 0.5, -2.621], ["Sr", 0.0, 0.0, 2.621], ["Ir", 0.0, 0.5, 0.0], ["Ir", 0.5, 0.0, 0.0], ["Si", 0.0, 0.0, -1.248], ["Si", 0.5, 0.5, 1.248]], "relaxed_in": "r²SCAN+rVV10"}, "bulk_crystal": {"origin_choice": 2, "cell": {"a": 4.087, "c": 8.64}, "sites": [["Sr", "2c", 0.25, 0.25, 0.3083], ["Ir", "2a", 0.75, 0.25, 0], ["Si", "2c", 0.25, 0.25, 0.8571]], "relaxed_in": "r²SCAN+rVV10", "starting_structure": "a calculated one from the Open Quantum Materials Database"}}, "ground_state": {"method": "r²SCAN+rVV10", "program": "dft", "energy_above_hull_meV_per_atom": 0, "magnetic_order": "none"}, "notes_on_the_results": {"notes": ["The shortest contact between the crystal's layers is Sr–Sr, which may be partly a chemical bond, unlike those in the van der Waals crystals of our tests."]}, "run_times": {"this_property": ["r²SCAN+rVV10 single point, 2 runs (6 atoms, 1,568 k-points): 11 to 17 s each on 16 vCPUs (AMD EPYC).", "r²SCAN+rVV10 single point, 4 runs (6 atoms, 196 k-points, cell with vacuum): from 13 s to 30 s (spin-polarised) on 4 vCPUs (AMD EPYC), summing to 86 s.", "r²SCAN+rVV10 relaxation in a fixed cell, 3 runs (6 atoms, 196 k-points, cell with vacuum): from 9 s (4 steps) to 10 s (5 steps) on 16 vCPUs (AMD EPYC), summing to 29 s.", "r²SCAN+rVV10 single point with band energies (6 atoms, 196 k-points, bands at 96 k-points, cell with vacuum): 10 s on 16 vCPUs (AMD EPYC).", "Together these used 24 vCPU-minutes."]}}